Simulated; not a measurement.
{"series": "A radical breaks one of a surface atom's bonds (the etchant: CF₃; the surface: amorphous SiO₂ with 4.1 F per nm²; the site: 1; the bond: to *O (a back bond); the atom's end groups: F; the atom's bonds to the solid: 3)", "what_changes": "the atom that the radical attacks", "about": "These values are gathered from the members' own records, and the series may have further members that aren't given here. A pair of members is compared in the methods that have both. The methods disagree on it if two put it in opposite orders, each by more than any stated margin, and it's otherwise too close to tell if one is within that margin. Signs are counted likewise. A percentage is null where the mean size is within the margin. Agreement between methods doesn't show that they're right.", "quantities": [{"quantity": "the adsorption energy, in eV", "methods_and_checks": [{"for": ["its neighbour"], "about": "Plane-wave PAW DFT on slabs in VASP 6.6.1, with no zero-point terms. A learned potential proposed the structures, r²SCAN+rVV10 converged them, and any other method is a single point on those. For five abstractions of H from silanes and germane by H or Br atoms in the gas, whose measured activation energies are 0.03 to 0.22 eV, r²SCAN+rVV10 and HSE06-D3(BJ) gave no barrier, and CCSD(T) on r²SCAN+rVV10's paths was 67% too low, so all missed our mark. The highest step of one atom's removal didn't predict the measured activation energies of eight whole etches of Si and SiO₂, and missed our mark. Three of those, all by halogens or their atoms, had a stage for which no path to a stable product was found, and the other five were off by 0.8 eV on average (about 80%). These checks, and any counts of repeated searches, are from calculations in our DFT code, another code. The quickest 26 of 28 steps that were searched afresh in both codes had the same sort of outcome, though in one a search found only a part of the path. Their r²SCAN+rVV10 barriers and other energies differed by a mean 0.018 eV (under 2%), and by at most 0.05 eV but for two reaction energies (0.13 and 0.28 eV), whose searches probably found different products. The other 2 weren't compared. RPBE has no dispersion term, so can put a state that dispersion binds, as it does a large adsorbed molecule, far too high. The methods' agreement is therefore also counted without it."}, {"for": ["the reacting one"], "about": "Plane-wave PAW DFT on slabs in VASP 6.6.1, with no zero-point terms. A learned potential proposed the structures, r²SCAN+rVV10 converged them, and any other method is a single point on those. For five abstractions of H from silanes and germane by H or Br atoms in the gas, whose measured activation energies are 0.03 to 0.22 eV, r²SCAN+rVV10 and HSE06-D3(BJ) gave no barrier, and CCSD(T) on r²SCAN+rVV10's paths was 67% too low, so all missed our mark. The highest step of one atom's removal didn't predict the measured activation energies of eight whole etches of Si and SiO₂, and missed our mark. Three of those, all by halogens or their atoms, had a stage for which no path to a stable product was found, and the other five were off by 0.8 eV on average (about 80%). These checks, and any counts of repeated searches, are from calculations in our DFT code, another code. The quickest 26 of 28 steps that were searched afresh in both codes had the same sort of outcome, though in one a search found only a part of the path. Their r²SCAN+rVV10 barriers and other energies differed by a mean 0.018 eV (under 2%), and by at most 0.05 eV but for two reaction energies (0.13 and 0.28 eV), whose searches probably found different products. The other 2 weren't compared. RPBE has no dispersion term, so can put a state that dispersion binds, as it does a large adsorbed molecule, far too high. The methods' agreement is therefore also counted without it. A value “on a cluster” is a hybrid's on the slab, corrected to the named method on a cluster that is cut from it, and so isn't independent of that hybrid's."}], "members": [{"member": "its neighbour", "note": "Its own record lists a doubt.", "r²SCAN+rVV10": -0.35, "HSE06-D3(BJ)": -0.25, "rev-vdW-DF2": -0.27, "RPBE": 0.26}, {"member": "the reacting one", "note": "Its own record lists a doubt.", "r²SCAN+rVV10": -0.35, "HSE06-D3(BJ)": -0.25, "rev-vdW-DF2": -0.28, "RPBE": 0.25, "ωB97M-V on a cluster": -0.27}], "agreement": {"margin": 0.03, "all methods but RPBE and ωB97M-V on a cluster": {"on_each_member's_sign": {"agree": 2, "disagree": 0}, "on_each_pair's_order": {"agree": 0, "disagree": 0, "too_close_to_tell": 1}}, "all methods": {"on_each_member's_sign": {"agree": 0, "disagree": 2}, "on_each_pair's_order": {"agree": 0, "disagree": 0, "too_close_to_tell": 1}}, "HSE06-D3(BJ) against r²SCAN+rVV10": {"on_each_member's_sign": {"agree": 2, "disagree": 0}, "on_each_pair's_order": {"agree": 0, "disagree": 0, "too_close_to_tell": 1}, "mean_difference": 0.1, "mean_absolute_difference_as_percent_of_the_mean_size": 28.6, "mean_absolute_difference_in_changes_between_members_as_percent_of_their_mean_size": null}, "rev-vdW-DF2 against r²SCAN+rVV10": {"on_each_member's_sign": {"agree": 2, "disagree": 0}, "on_each_pair's_order": {"agree": 0, "disagree": 0, "too_close_to_tell": 1}, "mean_difference": 0.075, "mean_absolute_difference_as_percent_of_the_mean_size": 21.4, "mean_absolute_difference_in_changes_between_members_as_percent_of_their_mean_size": null}, "RPBE against r²SCAN+rVV10": {"on_each_member's_sign": {"agree": 0, "disagree": 2}, "on_each_pair's_order": {"agree": 0, "disagree": 0, "too_close_to_tell": 1}, "mean_difference": 0.605, "mean_absolute_difference_as_percent_of_the_mean_size": 172.9, "mean_absolute_difference_in_changes_between_members_as_percent_of_their_mean_size": null}}}, {"quantity": "the reaction energy, in eV", "methods_and_checks": [{"for": ["its neighbour"], "about": "Plane-wave PAW DFT on slabs in VASP 6.6.1, with no zero-point terms. A learned potential proposed the structures, r²SCAN+rVV10 converged them, and any other method is a single point on those. For five abstractions of H from silanes and germane by H or Br atoms in the gas, whose measured activation energies are 0.03 to 0.22 eV, r²SCAN+rVV10 and HSE06-D3(BJ) gave no barrier, and CCSD(T) on r²SCAN+rVV10's paths was 67% too low, so all missed our mark. The highest step of one atom's removal didn't predict the measured activation energies of eight whole etches of Si and SiO₂, and missed our mark. Three of those, all by halogens or their atoms, had a stage for which no path to a stable product was found, and the other five were off by 0.8 eV on average (about 80%). These checks, and any counts of repeated searches, are from calculations in our DFT code, another code. The quickest 26 of 28 steps that were searched afresh in both codes had the same sort of outcome, though in one a search found only a part of the path. Their r²SCAN+rVV10 barriers and other energies differed by a mean 0.018 eV (under 2%), and by at most 0.05 eV but for two reaction energies (0.13 and 0.28 eV), whose searches probably found different products. The other 2 weren't compared. RPBE has no dispersion term, so can put a state that dispersion binds, as it does a large adsorbed molecule, far too high. The methods' agreement is therefore also counted without it."}, {"for": ["the reacting one"], "about": "Plane-wave PAW DFT on slabs in VASP 6.6.1, with no zero-point terms. A learned potential proposed the structures, r²SCAN+rVV10 converged them, and any other method is a single point on those. For five abstractions of H from silanes and germane by H or Br atoms in the gas, whose measured activation energies are 0.03 to 0.22 eV, r²SCAN+rVV10 and HSE06-D3(BJ) gave no barrier, and CCSD(T) on r²SCAN+rVV10's paths was 67% too low, so all missed our mark. The highest step of one atom's removal didn't predict the measured activation energies of eight whole etches of Si and SiO₂, and missed our mark. Three of those, all by halogens or their atoms, had a stage for which no path to a stable product was found, and the other five were off by 0.8 eV on average (about 80%). These checks, and any counts of repeated searches, are from calculations in our DFT code, another code. The quickest 26 of 28 steps that were searched afresh in both codes had the same sort of outcome, though in one a search found only a part of the path. Their r²SCAN+rVV10 barriers and other energies differed by a mean 0.018 eV (under 2%), and by at most 0.05 eV but for two reaction energies (0.13 and 0.28 eV), whose searches probably found different products. The other 2 weren't compared. RPBE has no dispersion term, so can put a state that dispersion binds, as it does a large adsorbed molecule, far too high. The methods' agreement is therefore also counted without it. A value “on a cluster” is a hybrid's on the slab, corrected to the named method on a cluster that is cut from it, and so isn't independent of that hybrid's."}], "members": [{"member": "its neighbour", "note": "Its own record lists a doubt.", "r²SCAN+rVV10": 1.67, "HSE06-D3(BJ)": 1.73, "rev-vdW-DF2": 1.55, "RPBE": 2.18}, {"member": "the reacting one", "note": "Its own record lists a doubt. It's to the lowest product found, which is at another bond or site than the path. The path's own is +1.61 eV in r²SCAN+rVV10.", "r²SCAN+rVV10": 1.5, "HSE06-D3(BJ)": 1.47, "rev-vdW-DF2": 1.39, "RPBE": 1.28}], "agreement": {"margin": 0.03, "all methods but RPBE": {"on_each_member's_sign": {"agree": 2, "disagree": 0}, "on_each_pair's_order": {"agree": 1, "disagree": 0}}, "all methods": {"on_each_member's_sign": {"agree": 2, "disagree": 0}, "on_each_pair's_order": {"agree": 1, "disagree": 0}}, "HSE06-D3(BJ) against r²SCAN+rVV10": {"on_each_member's_sign": {"agree": 2, "disagree": 0}, "on_each_pair's_order": {"agree": 1, "disagree": 0}, "mean_difference": 0.015, "mean_absolute_difference_as_percent_of_the_mean_size": 2.8, "mean_absolute_difference_in_changes_between_members_as_percent_of_their_mean_size": 52.9}, "rev-vdW-DF2 against r²SCAN+rVV10": {"on_each_member's_sign": {"agree": 2, "disagree": 0}, "on_each_pair's_order": {"agree": 1, "disagree": 0}, "mean_difference": -0.115, "mean_absolute_difference_as_percent_of_the_mean_size": 7.3, "mean_absolute_difference_in_changes_between_members_as_percent_of_their_mean_size": 5.9}, "RPBE against r²SCAN+rVV10": {"on_each_member's_sign": {"agree": 2, "disagree": 0}, "on_each_pair's_order": {"agree": 1, "disagree": 0}, "mean_difference": 0.145, "mean_absolute_difference_as_percent_of_the_mean_size": 23.0, "mean_absolute_difference_in_changes_between_members_as_percent_of_their_mean_size": 429.4}}}]}